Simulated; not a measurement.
{"material": "amorphous Al₇₄Si₂₆ oxynitride with 11% N", "nominal_atomic_percent": {"Al": 29.08, "N": 6.68, "O": 54.03, "Si": 10.22}, "how_its_cells_were_made": "The learned potential PET-MAD-S 1.6 cooled 6 melts of about 98 atoms (starting temperature 3700 to 4000 K) at 81 to 88 K/ps, with its pressure corrected to DFT's, to 45% of their starting temperature, and then to 300 K in a few ps. VASP, in r²SCAN+rVV10 without spin, then relaxed each glass's atoms and volume at 0 K. Springs kept the hot anions from pairing. So fast a quench leaves more disorder than a real glass has, and the composition may really crystallise or unmix.", "cell": "Number 3 of 6. One cell's values scatter about the glass's.", "atoms_in_the_cell": {"Al": 29, "N": 7, "O": 53, "Si": 10}, "structure": {"method": "A learned potential's quench, last relaxed in r²SCAN+rVV10 by our DFT code.", "cubic_cell_side_angstrom": 10.341, "positions_angstrom": {"Al": [[8.45, 5.41, 5.85], [2.22, 4.09, 7.51], [4.98, 9.54, 2.57], [9.62, 0.42, 5.88], [5.98, 10.19, 8.61], [10.17, 7.78, 6.49], [5.42, 1.57, 4.51], [6.79, 8.3, 0.47], [9.54, 3.38, 2.09], [7.95, 8.91, 3.2], [5.97, 5.81, 9.95], [7.06, 2.07, 6.91], [3.92, 2.45, 2.56], [4.73, 5.1, 2.28], [3.23, 4.05, 10.3], [5.92, 2.98, 0.91], [1.48, 1.68, 0.85], [0.28, 0.09, 8.69], [8.73, 6.21, 1.49], [2.29, 6.71, 8.48], [2.39, 9.97, 3.07], [3.56, 9.62, 5.54], [7.19, 3.74, 3.67], [1.92, 5.18, 3.28], [2.62, 1.69, 5.53], [3.31, 1.29, 8.63], [0.54, 4.59, 9.97], [9.39, 0.97, 3.11], [6.77, 9.51, 5.84]], "N": [[8.54, 6.94, 6.71], [6.59, 4.14, 10.07], [5.7, 3.56, 2.63], [2.9, 5.68, 7.15], [8.17, 3.09, 8.05], [9.52, 3.94, 5.9], [6.93, 8.22, 4.59]], "O": [[2.75, 8.09, 9.36], [2.15, 0.19, 4.78], [7.18, 5.35, 4.66], [1.57, 3.41, 0.53], [8.58, 4.81, 2.47], [3.73, 9.29, 1.31], [9.0, 9.98, 4.24], [0.62, 3.9, 3.49], [3.21, 3.1, 8.61], [1.74, 0.91, 9.54], [9.31, 0.86, 9.58], [5.4, 6.47, 3.05], [3.83, 2.32, 4.44], [3.13, 0.82, 6.95], [5.27, 0.08, 5.52], [6.56, 8.84, 7.52], [7.87, 0.55, 6.33], [8.55, 10.28, 1.81], [10.3, 1.57, 7.24], [8.39, 2.48, 3.18], [5.88, 1.43, 8.0], [9.09, 7.64, 2.55], [4.2, 2.58, 0.66], [9.93, 6.26, 0.06], [2.09, 5.39, 9.64], [3.82, 9.1, 3.78], [8.35, 7.89, 9.14], [5.07, 6.53, 5.67], [0.2, 7.45, 4.82], [0.51, 3.96, 8.25], [1.72, 3.2, 5.89], [3.11, 8.13, 6.28], [10.27, 9.49, 7.0], [7.04, 9.92, 10.04], [6.51, 8.88, 2.08], [3.16, 4.24, 2.49], [2.74, 6.03, 4.5], [6.38, 6.28, 8.31], [5.29, 7.95, 10.01], [10.33, 1.77, 1.8], [9.35, 3.73, 0.18], [0.51, 7.08, 8.07], [4.31, 10.21, 9.25], [7.22, 6.63, 0.73], [0.97, 9.05, 2.74], [10.34, 1.64, 4.65], [2.54, 1.22, 2.21], [0.94, 6.36, 2.47], [7.44, 1.99, 0.43], [5.29, 0.93, 2.84], [6.61, 2.66, 5.25], [4.45, 5.36, 0.5], [0.22, 8.99, 9.8]], "Si": [[3.44, 6.57, 5.85], [6.12, 6.75, 4.46], [0.33, 3.22, 4.92], [7.93, 3.32, 9.71], [0.33, 7.66, 3.22], [7.41, 7.39, 7.85], [9.97, 7.59, 9.4], [3.91, 8.83, 10.12], [9.72, 3.1, 7.43], [8.23, 0.54, 0.34]]}}, "density": {"method": "The volume that VASP's r²SCAN+rVV10 gave after the learned potential's quench.", "known_error": "It was 4% from the measured density (root mean square) in 45 oxide glasses and dense films.", "g_per_cm3": 3.02}, "thermal_conductivity": {"method": "Calculated by the harmonic theory of Allen and Feldman, in r²SCAN+rVV10 without spin, by our plane-wave PAW DFT code. That relaxed the cell's atoms again at its volume, to 0.003 eV/Å, and found its force constants by perturbation theory, at 500 eV and Γ. They were interpolated to 4×4×4 wavevectors, with the long-ranged forces of the Born charges. A mode's diffusivity sums its couplings to the others by the heat flux, and we gave that sum's delta function a Gaussian's standard deviation of 1.6 meV, which is four spacings of the lower half of the modes. The modes have Bose–Einstein statistics, and the structure is frozen at every temperature. Anharmonicity, the long free paths of sound waves, any electrons' heat and a film's interfaces are left out.", "known_error": "It usually reads low, and it failed its check on films. For about 55 bulk oxide glasses at room temperature, it gave a median 0.8 of the measured value, and 0.65 to 1.1 for eight in ten. About a quarter of those were measured as diffusivities, which we multiplied by our own heat capacities. For 19 oxide and nitride films the median was 0.8 too, but that range was 0.5 to 1.6, and it predicted the changes between one laboratory's films no better than assuming none. In–Zn and In–Ga–Zn oxides read 0.45 to 0.75, and no oxide of Hf or Zr could be checked. Other temperatures are nearly unchecked, and the cold values can be much lower still, as Si₃N₄'s was at 100 K.", "at_300_k_w_per_m_k": 1.38, "along_x_y_and_z_at_300_k_w_per_m_k": [1.33, 1.43, 1.36], "by_temperature_w_per_m_k": {"100 K": 0.529, "150 K": 0.838, "200 K": 1.07, "250 K": 1.25, "300 K": 1.38, "400 K": 1.54, "500 K": 1.64, "600 K": 1.7}}, "dielectric_response": {"method": "Perturbation theory in r²SCAN+rVV10 by our DFT code, on a shifted 2×2×2 mesh, with the ions' part from the harmonic modes at Γ. One soft mode can dominate that part in a cell.", "known_error": "These weren't themselves checked against measurements. In 356 oxide cells both constants were a median 2% above those of a method in VASP, whose static constant erred by about 25% against measured oxides. That one was 1.6 to 1.8 times too high for five of nine films with much La or Zr, and only 0.4 to 0.6 of the four highest measured constants, those of Nb₂O₅, SrTa₂O₆, LaLuO₃ and a bismuth borate.", "electronic_dielectric_constant": 2.88, "static_dielectric_constant": 8.34, "mean_born_charges_e": {"Al": 2.78, "N": -2.11, "O": -1.84, "Si": 3.16}}, "run_times": ["r²SCAN+rVV10 relaxation, perturbation theory with a field and Allen–Feldman sums in our DFT code (99 atoms): 312 s on 16 vCPUs (AMD EPYC)."]}